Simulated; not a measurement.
{"formula": "C12H11CdCl2N5O3", "space_group": "P-1", "property": "relaxed structure and formation energy", "method": {"name": "r²SCAN+rVV10", "program": "dft", "known_error": "On molecular and organic crystals with hydrogen in our tests, none with a Hubbard U, it put 14 formation energies 0.1 eV per atom below their measured enthalpies, and made volumes 5% too small, on average. Its competing phases and elements may have used any of our builds. Put on one zero, their energies agreed within 0.13 meV per atom in nine of ten, but about one magnetic run in fifty ended in another state."}, "notes": ["The hull is built from a list of measured and predicted phases of these elements, in the same method. Most of those were relaxed by a learned potential and then loosely by DFT, which in a few left the potential's cell as it was.", "The formation energy leaves out zero-point energy, which matters with so much hydrogen, and in our tests those of compounds rich in N–H bonds lay 0.06 to 0.19 eV per atom below their measured enthalpies.", "An organic compound can lie far above the hull and still keep, since its bonds change only over high barriers.", "The groups are judged by their atoms' distances, and leave out bonds to metals.", "A label such as C1 counts that element's sites, in the structure's order.", "The formation energy is relative to hcp Cd, graphite, O₂ molecules, N₂ molecules, H₂ molecules and Cl₂ molecules.", "Our list of phases has no other structure of this formula, so none was compared.", "The gap in r²SCAN+rVV10 is typically 20 to 30% too narrow, by our tests."], "values": {"formation_energy_eV_per_atom": -0.202, "energy_above_hull_meV_per_atom": 327, "cohesive_energy_eV_per_atom": 4.75, "band_gap_eV": 2.43, "gap_is_direct": true, "least_direct_gap_eV": 2.43, "density_g_per_cm3": 2.06, "volume_Å3_per_atom": 10.8, "magnetic_order": "none", "covalent_groups_of_non_metals_per_formula_unit": {"C12H11N5O3": 1}, "dimensions_of_bonding": 1, "is_polar": false, "nearest_neighbours_Å": {"N–H": 1.02, "C–H": 1.08, "C–O": 1.22, "O–N": 1.23, "C–N": 1.29, "Cd–N": 2.31, "H–Cl": 2.32}, "neighbours": {"Cd": "2 N at 2.31 and 2.40 Å and 4 Cl at 2.54 to 2.73 Å [CdN₂Cl₄ octahedron, angles 70 to 111°]", "C1, C3, C4 and C8": "1 H at 1.08 to 1.09 Å and 2 C at 1.38 to 1.40 Å (C–C–C 106 to 120°)", "C2, C5 and C10": "1 H at 1.08 Å, 1 N at 1.29 to 1.34 Å and 1 C at 1.39 to 1.46 Å (N–C–C 107 to 122°)", "C6, C7 and C11": "2 C at 1.38 to 1.46 Å and 1 N at 1.35 to 1.42 Å", "C9": "3 H at 1.09 Å and 1 N at 1.46 Å", "C12": "1 O at 1.22 Å, 1 N at 1.39 Å and 1 C at 1.46 Å", "O1 and O2": "1 N at 1.23 to 1.24 Å", "O3": "1 C at 1.22 Å", "N1": "2 O at 1.23 and 1.24 Å (124° apart) and 1 C at 1.42 Å", "N2": "2 C at 1.33 and 1.35 Å (120° apart) and 1 Cd at 2.31 Å", "N3": "3 C (1 at 1.34, 1 at 1.39 and 1 at 1.46 Å)", "N4": "1 C at 1.29 Å, 1 N at 1.34 Å (C–N–N 126°) and 1 Cd at 2.40 Å", "N5": "1 H at 1.02 Å, 1 N at 1.34 Å and 1 C at 1.39 Å (N–N–C 129°)", "H1, H2, H3, H4, H5, H6, H7, H8, H9 and H10": "1 C at 1.08 to 1.09 Å", "H11": "1 N at 1.02 Å, facing 1 Cl at 2.32 Å (N–H···Cl 148°)", "Cl1 and Cl2": "1 H at 2.32 to 2.45 Å (bonded to another atom) and 2 Cd at 2.54 to 2.73 Å (Cd–Cl–Cd 95°)"}, "shortest_distances_of_other_pairs_Å": {"Cd–Cd": 3.85}, "lowest_mixture_of_other_formulas": [{"formula": "C", "share_of_atoms": 0.317}, {"formula": "NH4CH2O2N", "space_group": "Ibam", "share_of_atoms": 0.208, "formation_energy_eV_per_atom": -0.731, "structure_is_from": "the Materials Project"}, {"formula": "NH4Cl", "space_group": "P-43m", "share_of_atoms": 0.202, "formation_energy_eV_per_atom": -0.706, "structure_is_from": "the Materials Project"}, {"formula": "Cd(NH3)2Cl2", "space_group": "C2/m", "share_of_atoms": 0.139, "formation_energy_eV_per_atom": -0.738, "structure_is_from": "the Materials Project"}, {"formula": "CdCO3", "space_group": "R-3c", "share_of_atoms": 0.084, "formation_energy_eV_per_atom": -1.547, "structure_is_from": "the Materials Project"}, {"formula": "N2", "space_group": "P4_2/mnm", "share_of_atoms": 0.05, "formation_energy_eV_per_atom": -0.047, "structure_is_from": "the Materials Project"}], "energy_above_that_mixture_meV_per_atom": 327}, "structure": {"cell": {"a": 7.153, "b": 9.149, "c": 11.325, "alpha": 82.58, "beta": 90.02, "gamma": 88.43}, "sites": [["Cd", "2i", 0.2498, 0.4171, 0.4957], ["C", "2i", 0.0755, -0.0003, 0.7284], ["C", "2i", 0.1076, 0.144, 0.6801], ["C", "2i", 0.1283, 0.8873, 0.6631], ["C", "2i", 0.2132, 0.9217, 0.5531], ["C", "2i", 0.2231, 0.5755, 0.076], ["C", "2i", 0.2272, 0.4652, 0.0018], ["C", "2i", 0.2421, 0.0693, 0.511], ["C", "2i", 0.3167, 0.5173, 0.8956], ["C", "2i", 0.3318, 0.8314, 0.0662], ["C", "2i", 0.3369, 0.1101, 0.3976], ["C", "2i", 0.367, 0.6598, 0.9068], ["C", "2i", 0.4713, 0.7624, 0.8233], ["O", "2i", 0.0862, 0.2894, 0.1288], ["O", "2i", 0.1642, 0.2381, 0.9527], ["O", "2i", 0.5039, 0.8901, 0.8353], ["N", "2i", 0.1548, 0.3224, 0.0296], ["N", "2i", 0.1873, 0.1776, 0.5743], ["N", "2i", 0.3072, 0.6928, 0.0175], ["N", "2i", 0.3727, 0.2472, 0.3692], ["N", "2i", 0.4676, 0.3042, 0.2734], ["H", "2i", 0.0103, 0.9755, 0.8147], ["H", "2i", 0.0692, 0.2366, 0.7268], ["H", "2i", 0.1026, 0.7737, 0.6969], ["H", "2i", 0.1651, 0.5759, 0.164], ["H", "2i", 0.2569, 0.836, 0.5002], ["H", "2i", 0.2589, 0.9215, 0.0109], ["H", "2i", 0.2756, 0.8182, 0.156], ["H", "2i", 0.3383, 0.4559, 0.8215], ["H", "2i", 0.3775, 0.0249, 0.3436], ["H", "2i", 0.4796, 0.8558, 0.0693], ["H", "2i", 0.4841, 0.4142, 0.2739], ["Cl", "2i", 0.0463, 0.5256, 0.648], ["Cl", "2i", 0.433, 0.6217, 0.3687]], "relaxed_in": "r²SCAN+rVV10", "before_relaxation": {"source": "a measured one from the Crystallography Open Database", "space_group": "P-1", "cell": {"a": 7.3, "b": 9.276, "c": 11.63, "alpha": 83.15, "beta": 87.77, "gamma": 88.65}, "sites": [["Cd", "2i", 0.2488, 0.421, 0.4938], ["C", "2i", 0.0804, 0.0043, 0.7181], ["C", "2i", 0.1098, 0.146, 0.6724], ["C", "2i", 0.1349, 0.8966, 0.6532], ["C", "2i", 0.2177, 0.9314, 0.5456], ["C", "2i", 0.2234, 0.5678, 0.0753], ["C", "2i", 0.2254, 0.4605, 0.0032], ["C", "2i", 0.2459, 0.0753, 0.5056], ["C", "2i", 0.3135, 0.5126, 0.8982], ["C", "2i", 0.329, 0.8221, 0.0674], ["C", "2i", 0.341, 0.1198, 0.3928], ["C", "2i", 0.3643, 0.6518, 0.9082], ["C", "2i", 0.4664, 0.7548, 0.8245], ["O", "2i", 0.086, 0.2847, 0.1278], ["O", "2i", 0.1613, 0.235, 0.9552], ["O", "2i", 0.4952, 0.8813, 0.8348], ["N", "2i", 0.1528, 0.3177, 0.0302], ["N", "2i", 0.1891, 0.1825, 0.5684], ["N", "2i", 0.3061, 0.6844, 0.0184], ["N", "2i", 0.3752, 0.254, 0.3667], ["N", "2i", 0.4713, 0.311, 0.2701], ["H", "2i", 0.0248, 0.9825, 0.7912], ["H", "2i", 0.0726, 0.2196, 0.7163], ["H", "2i", 0.116, 0.7999, 0.6818], ["H", "2i", 0.1734, 0.5608, 0.1505], ["H", "2i", 0.2541, 0.8588, 0.5004], ["H", "2i", 0.2592, 0.8978, 0.0245], ["H", "2i", 0.2865, 0.8113, 0.1471], ["H", "2i", 0.3338, 0.4626, 0.834], ["H", "2i", 0.3747, 0.0521, 0.3426], ["H", "2i", 0.4563, 0.8468, 0.0625], ["H", "2i", 0.497, 0.4014, 0.2677], ["Cl", "2i", 0.0435, 0.5291, 0.6427], ["Cl", "2i", 0.4384, 0.6205, 0.3749]]}}, "measured": ["Measured at an unlisted temperature: a = 7.300 Å, b = 9.276 Å, c = 11.630 Å, α = 83.15°, β = 87.77° and γ = 88.65° (CrystEngComm, 2011; COD 7206841). The relaxed volume is 6.0% smaller. In the measured cell, the relaxed fractional coordinates put every atom but H within 0.15 Å of its measured place, and every H within 0.30 Å. A measured place of H is often rough, above all where it was found with X-rays, which hardly see H and put it too near the atom that it is bonded to."], "notes_on_the_results": {"notes": ["DFT reaches this structure both by itself and after a learned potential has taken the relaxation's first steps. No distortion of lower symmetry was looked for, except any that an order of spins or orbitals brings, so the crystal may be unstable against one.", "Its volume ends 6% smaller than in the measured structure from which it began. The calculation leaves out thermal and zero-point expansion.", "Through its 4 Cl, Cd shares edges with 2 Cd. That count leaves out C, O and N.", "The strongest bonds, judged by their lengths, form chains, and the shortest contact between those is O–H at 2.41 Å. Between atoms other than H it is C–N at 3.03 Å.", "No moments survive from a start with parallel spins.", "The band gap is direct, at the zone-boundary point k = (0.5, 0.5, 0.5). The valence bands are as high at the zone-boundary point k = (0.5, 0, 0), to within 0.01 eV. The conduction bands are as low at the zone-boundary point k = (0.5, 0.5, 0), to within 0.01 eV. Here k is in the reciprocal axes of the conventional cell."]}, "run_times": {"relaxation_and_ground_state": ["The learned potential PET-MAD, first guess at the structure, which DFT may not use (68 atoms): 1.9 min on 4 vCPUs (AMD EPYC).", "r²SCAN+rVV10 single point, 2 runs (68 atoms, spin-polarised): 18 s (12 k-points) and 25 s (18 k-points) on 16 vCPUs (AMD EPYC).", "r²SCAN+rVV10 relaxation, 4 runs (68 atoms): from 10 s (18 k-points, 2 steps) to 52 s (12 k-points, 13 steps) on 16 vCPUs (AMD EPYC), summing to 2.1 min.", "r²SCAN+rVV10 single point with band energies, 2 runs (68 atoms, 18 k-points): 34 s (bands at 66 k-points) and 54 s (bands at 84 k-points) on 16 vCPUs (AMD EPYC).", "Together these used 77 vCPU-minutes."]}}